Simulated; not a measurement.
{"formula": "LiCdMnCl6", "space_group": "P4_2nm", "property": "magnetic ground state among collinear orders", "method": {"name": "r²SCAN+U (U = 1.7 eV on Mn)", "program": "dft", "known_error": "On oxides and halides with a U in our tests, it told rightly whether a magnet has a net moment or is an antiferromagnet in 158 of 184, missed measured ordered moments by 0.3 μB on average, and gave an order to 10 of 11 that really have none. Its competing phases and elements may have used any of our builds. Put on one zero, their energies agreed within 0.13 meV per atom in nine of ten, but about one magnetic run in fifty ended in another state."}, "notes": ["The moments are spins alone, and a site's is that within a sphere whose radius is about 0.4 of its atom's shortest bond.", "A label such as Cl1 counts that element's sites, in the structure's order.", "In our tests on five chlorides and bromides, the gap in r²SCAN with a U was up to 1.5 eV too narrow."], "caution": "Some of these results are doubtful; see the notes after them.", "structure": {"cell": {"a": 6.218, "c": 10.839}, "sites": [["Li", "2a", 0, 0, 0], ["Cd", "2a", 0, 0, 0.3191], ["Mn", "2a", 0, 0, 0.6646], ["Cl", "4c", 0.1805, 0.1805, 0.8203], ["Cl", "4c", 0.1838, 0.1838, 0.5093], ["Cl", "4c", 0.202, 0.202, 0.1548]], "relaxed_in": "r²SCAN+U (U = 1.7 eV on Mn)", "starting_structure": "a calculated one from the Alexandria database"}, "values": {"magnetic_order": "antiferromagnetic", "kind_of_order_is_decided_in_this_method": false, "net_moment_μB_per_formula_unit": 0.0, "site_moments_μB": {"Mn": [3.81, -3.81], "Cl1": [0.04, -0.04], "Cl2": [0.05, -0.05], "Cl3": [0.03, -0.03]}, "list_of_orders": [{"order": "the ground state's order (spins opposed in half of the Mn–Mn pairs at 6.22 Å and half at 6.98 Å)", "energy_meV_per_magnetic_atom": -0.4}, {"order": "parallel spins", "energy_meV_per_magnetic_atom": 0}, {"order": "spins opposed in all of the Mn–Mn pairs at 6.22 Å and half at 6.98 Å", "energy_meV_per_magnetic_atom": 1.1}, {"order": "spins opposed in none of the Mn–Mn pairs at 6.22 Å and half at 6.98 Å", "energy_meV_per_magnetic_atom": 2.1}]}, "ground_state": {"method": "r²SCAN+U", "program": "dft", "energy_above_hull_meV_per_atom": 42}, "notes_on_the_results": {"notes": ["By their coarse meshes of k-points, the list's energies can be several meV off.", "The magnetic order is undecided, since the lowest states are too close to rank with confidence. One of them has a net moment of 4.0 μB per formula unit, and the values are for another. Spins are opposed in half of the Mn–Mn pairs at 6.22 Å and in half at 6.98 Å. The spins form (100) layers 3.1 Å apart, two up and two down. With its spins parallel, the net moment is 4.00 μB per formula unit, which counts the spin outside the spheres too.", "This is the lowest state found from seven collinear starts. The list's distances and energies, per Mn, are from rougher runs with fewer k-points, on the structure relaxed from parallel spins. With the full k-points, and relaxed only where that promised a gain, this state lies 0.4 meV per Mn below parallel spins. Relaxing this order promised next to no gain, so its structure is the one to which the parallel start relaxed. The gap depends on the order: in r²SCAN+U and on the same k-points, another state, with a net moment of 4.0 μB per formula unit, has a gap that is 0.17 eV narrower. The list leaves out further states, from +4.6 up.", "The electrons with a U may settle in several states, and this is the lowest that a search found in this cell."]}}